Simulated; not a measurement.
{"formula": "Ba4PdN", "space_group": "C2/m", "property": "plasma frequency and Fermi velocity", "method": {"name": "r²SCAN+rVV10", "program": "The DFT code and BoltzTraP2 26.3.1", "known_error": "In our tests on 28 metals, its plasma frequencies missed the measured ones by 13% in the median and were mostly too high, most of all in the magnets Fe and FeSn, at 1.7 and 2.6 times the measured."}, "notes": ["BoltzTraP2 interpolated the bands from 685 irreducible k-points. The sums over the Fermi surface are at 300 K, without spin–orbit coupling. The plasma frequency is Drude's, unscreened. All electrons are taken to have one mean free path λ, which isn't calculated. Correlations that make electrons heavier are left out.", "These are the figures of the magnetic order that is given, and can change much with that order."], "values": {"plasma_frequency_eV": 1.79, "rms_fermi_velocity_1e5_m_per_s": 3.29, "resistivity_times_mean_free_path_1e-16_ohm_m2": 52.0, "lowest_plasma_frequency_eV": 0.68, "highest_plasma_frequency_eV": 2.84, "resistivity_times_mean_free_path_along_best_axis_1e-16_ohm_m2": 21.3, "resistivity_times_mean_free_path_along_worst_axis_1e-16_ohm_m2": 325}, "structure": {"cell": {"a": 14.93, "b": 4.231, "c": 7.588, "beta": 98.97}, "sites": [["Ba", "4i", 0.1008, 0, 0.3779], ["Ba", "4i", 0.3887, 0, 0.1832], ["Pd", "2a", 0, 0, 0], ["N", "2d", 0, 0.5, 0.5]], "relaxed_in": "r²SCAN+rVV10", "starting_structure": "a calculated one from the Alexandria database"}, "ground_state": {"method": "r²SCAN+rVV10", "program": "dft", "energy_above_hull_meV_per_atom": null, "magnetic_order": "antiferromagnetic"}, "notes_on_the_results": {"notes": ["The plasma frequency is 2.84 eV along b, 1.06 along [10−1] and 0.68 at 24° from the normal to the ab plane, with a root mean square of 1.79. On their own k-mesh, these sums have 0.45 states per eV and atom at the Fermi level.", "The resistivity times λ is 21.3 × 10⁻¹⁶ Ω m² along b, 132 along [10−1] and 325 at 26° from the normal to the ab plane, with a harmonic mean of 52.0.", "The remaining notes are on the crystal's structure and ground state.", "The spin density's absolute value adds up to 1.03 μB per formula unit, and the moments within atomic spheres, without their signs, to 0.05. Before it's relaxed, this state lies 5.5 meV per atom below the one without spin, and 5.5 on a finer k-mesh. Another pattern of the spins is too close in energy to rank, so the pattern is in doubt, and with it the bands near the Fermi level. DFT often gives a metal weak moments that the real one lacks, so this one's may not be real.", "The energy above the hull has no value, since the competing phases weren't searched for spins that no one atom holds, which could lower them too. The crystal's state without spin lies at least 58 meV per atom above the hull, by our list of measured and predicted phases in the same method, and perhaps much more."]}, "run_times": {"this_property": ["r²SCAN+rVV10 single point with band energies, 4 runs (6 atoms, 432 k-points, spin-polarised): from 3.7 min (bands at 320 k-points) to 5.6 min (bands at 262 k-points) on 4 vCPUs (Intel Xeon), summing to 18 min.", "r²SCAN+rVV10 single point with band energies (6 atoms, 432 k-points, bands at 685 k-points, spin-polarised): 2.7 min on 16 vCPUs (Intel Xeon).", "BoltzTraP2, band interpolation and Boltzmann transport, 3 runs (6 atoms, 6 bands): from 3 s (112 irreducible k-points) to 5 s (685 irreducible k-points) on 4 vCPUs (AMD EPYC), summing to 12 s.", "Together these used 2.0 vCPU-hours."]}}